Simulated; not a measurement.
{"formula": "NaCu2PSe4", "space_group": "I-42m", "property": "band gap", "method": {"name": "HSE06, without phonons or spin–orbit coupling, but for the values that name the coupling", "program": "dft", "known_error": "In our tests on 80 compounds of Cu or Ag, HSE06 missed the measured gap by 0.35 eV on average, and was usually too narrow."}, "notes": ["Coordinates of k are in the reciprocal axes of the conventional cell."], "structure": {"cell": {"a": 6.101, "c": 9.612}, "sites": [["Na", "2a", 0, 0, 0], ["Cu", "4d", 0, 0.5, 0.25], ["P", "2b", 0, 0, 0.5], ["Se", "8i", 0.2097, 0.2097, 0.3623]], "relaxed_in": "r²SCAN", "starting_structure": "a calculated one from the Alexandria database"}, "values": {"band_gap_eV": 1.96, "gap_type": "indirect", "valence_top_at": "zone-boundary point k = (0.5, 0.5, 0)", "conduction_bottom_at": "Γ", "least_direct_gap_eV": 2.12, "least_direct_gap_at": "Γ", "band_gap_with_spin_orbit_eV": 1.96}, "ground_state": {"method": "r²SCAN", "program": "dft", "energy_above_hull_meV_per_atom": 27, "band_gap_eV": 1.14, "magnetic_order": "none"}, "notes_on_the_results": {"notes": ["Spin–orbit coupling doesn't change the gap in r²SCAN on this structure, and so is taken not to change HSE06's."]}, "run_times": {"this_property": ["HSE06 single point with band energies (8 atoms, 5×5×5 k-mesh, bands at 6 k-points): 45 s on 16 vCPUs (Intel Xeon).", "r²SCAN+SOC single point with band energies (8 atoms, 75 k-points, with a search for the band edges over many further k-points): 30 s on 16 vCPUs (Intel Xeon).", "Together these used 20 vCPU-minutes.", "Of these, the runs added for a study of the band edges with spin–orbit coupling (methods run: r²SCAN+SOC) used 8.0 vCPU-minutes.", "A calculation may also rest on runs that weren't added for it."]}}